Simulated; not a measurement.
{"step": "CH3NCH2* → CH3NCH* + H*", "face": "C49-TiSi₂(021)", "about": "Part of a network of reactions for the thermal atomic layer deposition of TiSi2 on itself. The slab was cut from the crystal at rev-vdW-DF2's lattice (a = 3.537, b = 13.585, c = 3.572 Å), and is 8.6 Å thick, with its lowest 56% of atoms held and Si outermost. In rev-vdW-DF2 it had the lowest surface energy, by only 0.1%, of 34 endings of 9 low-index faces that aren't polar, each in its smallest cell, at chemical potentials midway between those of the film's equilibria with its two neighbouring solids. In rev-vdW-DF2's tests of this slab with Cl, CO and an adatom, a finer k-mesh than the energies' moved an energy of adsorption by up to 0.010 eV (0.7%), a wider cell (where the site was the same) by 0.01 eV (0.8%), and more held layers by 0.04 eV (3.3%), where the percentages are of those energies' mean size. By rev-vdW-DF2's static energies this ending would take up more Si even at the film's Si-poor limit, so a lone fragment here binds to a face that would probably be partly covered. The solid TiSi2 of a cycle's reactions is the usual form, against which this one's static energy is -0.015 eV an atom in rev-vdW-DF2. The film is taken to be this form of the crystal, though it may grow in another, or be amorphous.", "method": "Plane-wave PAW DFT in our DFT code. rev-vdW-DF2 made the structures and vibrations, from starts that learned potentials proposed, and r²SCAN+rVV10, optB88-vdW and RPBE are single points on those structures. optB88-vdW is close kin to rev-vdW-DF2, so their agreement shows little, and RPBE has no dispersion, so it binds large fragments too weakly. A star marks what is adsorbed. Each fragment is alone in its cell on a clean face, where a film that grows is crowded and rough. Energies are electronic, with no zero-point energy unless they say so. The slab is Ti30Si60, with its lowest 50 atoms held, in a cell of 1.36 nm² by 25 Å, with a dipole correction. Its k-mesh is 2×2 shifted for structures and 3×3 for energies, which are extrapolated from a Gaussian smearing of 0.2 eV. Each energy had a search for lower electronic states. rev-vdW-DF2's also tested for a magnet, and the other methods have spin only where it found one. Wavenumbers are with the slab held still, so by the reduced mass the stretch of a bond to one of its atoms is too low, by up to about half where that atom is much the lighter. Reactants and products are each at their lowest found, and apart, from runs that aren't among those timed here. Free molecules and solids were relaxed in rev-vdW-DF2 too, in cells and meshes of their own, and each method has one cutoff for them and the slab. Atoms count as bonded within 1.22 times the sum of their covalent radii plus 0.1 Å, and hollows of different stacking aren't told apart.", "search": "The learned potential PET-MAD began 18 scans and 40 guesses with the bonds half made, and refined the lowest, which it also tried at 24 other places. Another learned potential climbed from 32 copies of the lowest tops. DFT tried 2 of the lowest paths, and a lower one may exist. Moves between sites and conformers are taken to be faster than the step. One calculator jumped between all these structures, which is the likely cause of any warning on its trajectory's energy.", "known_errors": ["Against 15 barriers of small molecules on Ru, Rh, Ir and NiAl, derived from measurements (three are those of functionals that match molecular beams, one of them RPBE), the mean absolute error was 0.41 eV (46% of the mean size) in rev-vdW-DF2, 0.50 (55%) in r²SCAN+rVV10, 0.35 (39%) in optB88-vdW and 0.16 (18%) in RPBE. On average rev-vdW-DF2 put the 7 from the gas 0.56 eV (77%) too low, the 5 splittings on the surface 0.29 eV (31%) too low and the 3 recombinations 0.28 eV (22%) too high. In rev-vdW-DF2, 29 differences between them of over 0.2 eV (0.87 on average) were 58% off, and 86% had the right sign. So rev-vdW-DF2 missed our pass mark (0.2 eV and 25%, with differences under 50% off and 85% right in sign). RPBE met it. Trends between faces are barely tested. No measured case had a halogen, a precursor or a large ligand, or was on Mo or a silicide.", "A random 162 steps were searched again on PET-MAD alone, about three times as hard and from another seed. In rev-vdW-DF2 its top was over 0.1 eV lower (about 14% of a typical barrier) in 24, and that much higher in 11. Only 10 of the lower ones were converged saddles that lead to the products, and those were at most 0.5 eV lower.", "As a test of the program alone, VASP made r²SCAN+rVV10 single points on the same structures for 1099 steps of smaller fragments without spin. Its barriers differed from our DFT code's by a mean 0.004 eV (0.6% of their mean size), and by at most 0.03."], "outcome": "The top is a saddle that was converged on DFT's forces, with a negative curvature along its mode. DFT relaxations from its two sides gave the structures before and after it. Those could stop at 0.05 eV/Å, so either may be a shelf and no true minimum.", "top_above_the_reactants_eV": {"rev-vdW-DF2": 0.59, "r²SCAN+rVV10": 0.67, "optB88-vdW": 0.66, "RPBE": 0.76, "range": "0.17 eV, 25% of their mean size (0.08 eV without RPBE)"}, "top_above_the_free_molecule_eV": {"rev-vdW-DF2": -1.11, "r²SCAN+rVV10": -1.21, "optB88-vdW": -1.01, "RPBE": 0.06, "range": "1.27 eV, 150% of their mean size (0.20 eV without RPBE)", "signs": "differ, but only by RPBE's"}, "reaction_energy_eV": {"rev-vdW-DF2": -0.12, "r²SCAN+rVV10": -0.13, "optB88-vdW": -0.13, "RPBE": -0.18, "range": "0.06 eV, 43% of their mean size (0.01 eV without RPBE)", "signs": "agree"}, "rates": {"about": "By transition-state theory, at kT/h over the highest in free energy of the top and the two sides, with no tunnelling, diffusion or count of equivalent paths. Where two fragments meet, a constant is per site, and is to be multiplied by both coverages. The adsorbate's atoms vibrate harmonically on a rigid slab, with imaginary modes and those under 50 cm⁻¹ raised to that, which understates the entropy of what is loosely bound.", "°C": [200, 300, 400], "forward": {"rev-vdW-DF2_zero_point_change_to_the_top_eV": -0.18, "rev-vdW-DF2_prefactor_over_the_top_at_300_°C_per_s": "5.9e+12", "log10_rate_constant_per_s": {"rev-vdW-DF2": [8.3, 9.2, 9.7], "r²SCAN+rVV10": [7.5, 8.5, 9.2], "optB88-vdW": [7.6, 8.5, 9.2], "RPBE": [6.5, 7.6, 8.5], "range": [1.8, 1.6, 1.2], "range_without_RPBE": [0.8, 0.7, 0.5]}}, "backward": {"rev-vdW-DF2_zero_point_change_to_the_top_eV": -0.06, "rev-vdW-DF2_prefactor_over_the_top_at_300_°C_per_s": "1.7e+12", "log10_rate_constant_per_s": {"rev-vdW-DF2": [5.3, 6.5, 7.4], "r²SCAN+rVV10": [4.3, 5.7, 6.7], "optB88-vdW": [4.4, 5.8, 6.7], "RPBE": [2.8, 4.4, 5.6], "range": [2.5, 2.1, 1.8], "range_without_RPBE": [1.0, 0.8, 0.7]}}, "from_the_gas": {"about": "Of an ideal gas that is trapped at every collision, and then either leaves or takes this step, on 15 sites a nm².", "collisions_per_site_and_s_at_10_Pa": [12000.0, 11000.0, 10000.0], "log10_chance_per_collision": {"rev-vdW-DF2": [0.0, 0.0, 0.0], "r²SCAN+rVV10": [0.0, 0.0, 0.0], "optB88-vdW": [0.0, 0.0, 0.0], "RPBE": [-4.9, -4.9, -4.9], "range": [4.9, 4.9, 4.9], "range_without_RPBE": [0.0, 0.0, 0.0]}}}, "in_rev-vdW-DF2": {"apart": {"CH3NCH2*": "C to 1 Si; N to 1 Si and 1 Ti", "CH3NCH*": "C to 1 Si; N to 1 Ti", "H*": "H to 1 Si"}, "along_the_path": {"before": {"eV_against_the_top_on_the_structures_mesh": -0.45, "parting_C1–H3_Å": 1.11, "bonded": "C to 1 Si and 1 Ti; N to 1 Si and 1 Ti"}, "top": {"eV_against_the_top_on_the_structures_mesh": 0.0, "parting_C1–H3_Å": 1.59, "bonded": "C to 1 Si and 2 Ti; H to 1 Si and 1 Ti; N to 1 Si and 1 Ti"}, "after": {"eV_against_the_top_on_the_structures_mesh": -0.41, "parting_C1–H3_Å": 3.02, "bonded": "C to 1 Si and 2 Ti; H to 1 Si; N to 1 Si and 1 Ti"}}, "at_the_top": {"bonds_to_the_slab_Å": {"C1–Si(s)": [2.05], "C1–Ti(s)": [2.39, 2.44], "H3–Si(s)": [1.77], "H3–Ti(s)": [1.93], "N4–Si(s)": [1.88], "N4–Ti(s)": [2.13]}, "own_bonds_Å": {"C1–H2": 1.1, "C1–N4": 1.49, "N4–C5": 1.48, "C5–H6": 1.1, "C5–H7": 1.1, "C5–H8": 1.1}, "bader_charge_e": -1.69, "bader_charges_e": {"C1": -0.53, "H2": 0.06, "H3": -0.25, "N4": -1.35, "C5": 0.3, "H6": 0.03, "H7": 0.01, "H8": 0.02}, "work_function_eV": {"clean": 4.95, "with_it": 4.39}, "d_band_centre_of_the_bonded_atoms_when_clean_eV": 1.01, "largest_move_of_a_slab_atom_Å": 0.22, "wavenumbers_cm-1": "915i 147 181 233 288 345 359 510 574 719 769 1024 1037 1100 1112 1224 1275 1397 1426 1435 2918 2927 2985 3009", "structure_Å": "C1 0.00 0.00 0.64; H2 0.36 -0.06 1.69; H3 0.18 -1.56 0.41; N4 -1.48 0.15 0.69; C5 -1.98 0.65 1.98; H6 -3.03 0.95 1.87; H7 -1.92 -0.15 2.75; H8 -1.40 1.52 2.30; Ti(s) 1.36 -1.04 -1.02; Ti(s) -1.16 1.28 -1.08; Si(s) 1.28 1.49 0.06; Si(s) -0.27 -3.06 -0.41; Si(s) -2.73 -0.78 -0.38"}}, "notes": ["No barrier was sought between the gas and its adsorbed state."], "run_times": ["a search for a fragment's poses with the learned potential PET-MAD (98 atoms): 886 s on 16 vCPUs (Intel Xeon).", "a search for a step's saddles with the learned potential PET-MAD (98 atoms): 1,219 s on 16 vCPUs (AMD EPYC).", "rev-vdW-DF2 search for a saddle and its ends in our DFT code, with the learned potential PET-MAD choosing the steps (98 atoms): 1,805 s on 16 vCPUs (Intel Xeon).", "rev-vdW-DF2 relaxation of a slab in our DFT code (90 atoms): 52 s on 16 vCPUs (Intel Xeon).", "rev-vdW-DF2 single point on a slab in our DFT code, with a search for lower electronic states, 3 runs (90 to 98 atoms): 31 to 371 s each on 16 vCPUs (AMD EPYC, Intel Xeon).", "r²SCAN+rVV10 single point on a slab in our DFT code, with a search for lower electronic states, 2 runs (90 to 98 atoms): 119 to 156 s each on 16 vCPUs (AMD EPYC).", "optB88-vdW single point on a slab in our DFT code, with a search for lower electronic states, 2 runs (90 to 98 atoms): 33 to 54 s each on 16 vCPUs (AMD EPYC).", "RPBE single point on a slab in our DFT code, with a search for lower electronic states, 2 runs (90 to 98 atoms): 40 to 44 s each on 16 vCPUs (AMD EPYC).", "searches for saddles and their ends with a learned potential, and not DFT (98 atoms): 7 s on one shared H100.", "rev-vdW-DF2 force constants of an adsorbate by finite differences in our DFT code, 2 runs (98 atoms): 424 to 988 s each on 16 vCPUs (Intel Xeon)."]}